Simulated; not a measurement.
{"material": "amorphous Ti₀.₈Si₀.₂O₂ on SiGe", "family": "amorphous insulators on silicon, germanium and other cubic channels", "design": {"channel": "SiGe", "host": "Ti", "guest": "Si", "share": 0.2, "nitrogen": 0}, "what": "one periodic stack of amorphous Ti₀.₈Si₀.₂O₂ and SiGe(001), with two interfaces", "formula": "Ti32Ge44O96Si52", "method": "A stack is periodic, with two abrupt interfaces on SiGe(001), and has no native oxide, interlayer, hydrogen or fixed charge. The insulator has just enough extra anions to take the electrons of the faces' cut bonds. The channel is an unstrained, ordered cell of eight atoms, and not a random alloy. The insulator was melted and quenched between the faces by the learned potential PET-MAD, with every mass set to 25 u, under restraints that keep the channel whole, its back bonds free of anions, the anions apart and the film unpolarised. Then r²SCAN relaxed it for up to about eight steps at one k-point, with the channel's inner planes held, and lined up the two sides by the potentials at their atoms. The insulator's edges are medians over 6 cells of the glass alone, which PET-MAD quenched and r²SCAN relaxed. They are from PBE0 with 1/ε∞ of exact exchange, in one snapshot of PET-MAD's zero-point and 300 K vibrations. The channel's edges are HSE06's at r²SCAN's lattice, with the valence edge raised as spin–orbit coupling raises r²SCAN's. The code is our DFT code, but for the channel's lattice and spin–orbit shift and the glass's ε∞, which are VASP's.", "check_against_measurements": {"summary": "This method failed its check, against internal photoemission from one group on 12 channels and photoemission from seven groups on silicon. Between channels, a change in the insulator's conduction edge over the channel's valence edge was 0.68 eV off (root mean square), where 0.5 was allowed and predicting no change gives 0.70. A change of insulator was 0.69 eV off for electrons, against 0.64, and 0.87 for holes, against 0.92. Without silica, both were about twice as far off as predicting no change. Against internal photoemission, the conduction edges of insulators other than silica lay 0.5 eV too low on silicon, on average, and 0.5 eV too high on germanium. Barriers for holes were 0.7 eV too high on average, and Al₂O₃'s and HfO₂'s on silicon 0.9 to 2.3 eV too high. Nine of the alloy channels weren't compared, SiGe among them. The channel's gap, which the barrier for electrons subtracts, is unchecked, as are the density, the permittivity and the bonds.", "properties": {}}, "caveats": ["The potential feels no long-range field, and it sets where the ions near the interface end up, and so the interface's dipole. Melting eight pairs again in r²SCAN moved their mean barriers by up to 0.7 eV, and the standard errors leave that out.", "A stack has a gap if r²SCAN gives it over 0.3 eV at its one k-point. The others are averaged in, and the mean is unsound if they are the majority.", "By our own rule, a cell is partly crystallised if its cations' strongest Bragg peak is over half a perfect crystal's. Glassy ones have 0.15 to 0.4 of it, and some lie between.", "The hybrid's gaps of these glasses can miss those of real films by about 2 eV either way. Silica's is 9.9 eV against a measured 8.9 (Afanas'ev and Stesmans, 2000)."], "this_stack": {"electron_barrier_ev": 0.849, "hole_barrier_ev": 3.528, "r2scan_gap_at_one_k_point_ev": 0.926}, "mean_of_all_stacks": {"electron_barrier_ev": 0.762, "hole_barrier_ev": 3.614, "percent_with_a_gap": 100.0}, "partly_crystallised": false, "strongest_bragg_peak_of_the_cations": 0.253, "mean_atom_of_the_channel_faces": {"bonds_to_insulator_anions": 2.062, "bonds_to_insulator_cations": 0.062, "bonds_along_the_face": 0.0, "share_with_under_four_bonds": 0.0}, "largest_force_left_ev_angstrom": 0.682, "quench_ps": 14.1, "structure_from_learned_potential": {"lattice_angstrom": [[11.106, 0.0, 0.0], [0.0, 11.106, 0.0], [0.0, 0.0, 31.03]], "sites_fractional": [["Si", 0.0209, 0.0206, 0.4442], ["Ge", 0.2267, 0.2257, 0.4406], ["Si", 0.0529, 0.5426, 0.4524], ["Ge", 0.2531, 0.7549, 0.431], ["Si", 0.4566, 0.9534, 0.4529], ["Ge", 0.7422, 0.2657, 0.4489], ["Si", 0.5195, 0.5158, 0.4509], ["Ge", 0.7206, 0.7301, 0.4475], ["Si", 0.116, 0.3815, 0.4043], ["Ge", 0.3853, 0.1143, 0.4046], ["Si", 0.1156, 0.8845, 0.3965], ["Ge", 0.389, 0.6154, 0.3998], ["Si", 0.6229, 0.387, 0.4018], ["Ge", 0.8735, 0.13, 0.4051], ["Si", 0.6079, 0.8718, 0.4047], ["Ge", 0.8861, 0.6251, 0.4082], ["Si", 0.9983, 0.2529, 0.359], ["Ge", 0.2514, 0.0051, 0.3562], ["Si", 0.9977, 0.7485, 0.3577], ["Ge", 0.2471, 0.4972, 0.3581], ["Si", 0.5046, 0.2502, 0.3598], ["Ge", 0.7425, 0.9998, 0.361], ["Si", 0.5034, 0.7482, 0.3564], ["Ge", 0.7538, 0.5066, 0.3589], ["Si", 0.1223, 0.125, 0.3132], ["Ge", 0.3778, 0.375, 0.3132], ["Si", 0.1223, 0.625, 0.3132], ["Ge", 0.3778, 0.875, 0.3132], ["Si", 0.6223, 0.125, 0.3132], ["Ge", 0.8778, 0.375, 0.3132], ["Si", 0.6223, 0.625, 0.3132], ["Ge", 0.8778, 0.875, 0.3132], ["Si", 0.0027, 0.0, 0.2684], ["Ge", 0.2472, 0.25, 0.2684], ["Si", 0.0027, 0.5, 0.2684], ["Ge", 0.2472, 0.75, 0.2684], ["Si", 0.5027, 0.0, 0.2684], ["Ge", 0.7472, 0.25, 0.2684], ["Si", 0.5027, 0.5, 0.2684], ["Ge", 0.7472, 0.75, 0.2684], ["Si", 0.1223, 0.375, 0.2237], ["Ge", 0.3778, 0.125, 0.2237], ["Si", 0.1223, 0.875, 0.2237], ["Ge", 0.3778, 0.625, 0.2237], ["Si", 0.6223, 0.375, 0.2237], ["Ge", 0.8778, 0.125, 0.2237], ["Si", 0.6223, 0.875, 0.2237], ["Ge", 0.8778, 0.625, 0.2237], ["Si", 0.0027, 0.25, 0.179], ["Ge", 0.2472, 0.0, 0.179], ["Si", 0.0027, 0.75, 0.179], ["Ge", 0.2472, 0.5, 0.179], ["Si", 0.5027, 0.25, 0.179], ["Ge", 0.7472, 0.0, 0.179], ["Si", 0.5027, 0.75, 0.179], ["Ge", 0.7472, 0.5, 0.179], ["Si", 0.1223, 0.125, 0.1342], ["Ge", 0.3778, 0.375, 0.1342], ["Si", 0.1223, 0.625, 0.1342], ["Ge", 0.3778, 0.875, 0.1342], ["Si", 0.6223, 0.125, 0.1342], ["Ge", 0.8778, 0.375, 0.1342], ["Si", 0.6223, 0.625, 0.1342], ["Ge", 0.8778, 0.875, 0.1342], ["Si", 0.9951, 0.0029, 0.0881], ["Ge", 0.25, 0.2485, 0.0897], ["Si", 0.0045, 0.4987, 0.0892], ["Ge", 0.2438, 0.7533, 0.0877], ["Si", 0.4997, 0.0008, 0.091], ["Ge", 0.7505, 0.247, 0.0872], ["Si", 0.5039, 0.5008, 0.0893], ["Ge", 0.753, 0.7496, 0.0885], ["Si", 0.1221, 0.3713, 0.0448], ["Ge", 0.3899, 0.1333, 0.0455], ["Si", 0.1112, 0.8776, 0.0436], ["Ge", 0.3817, 0.6311, 0.0449], ["Si", 0.6218, 0.3719, 0.0447], ["Ge", 0.8753, 0.1237, 0.0377], ["Si", 0.6176, 0.8777, 0.0477], ["Ge", 0.8907, 0.627, 0.0437], ["Si", 0.0296, 0.2303, 0.9971], ["Ge", 0.2347, 0.0248, 0.0071], ["Si", 0.0191, 0.7383, 0.9944], ["Ge", 0.2797, 0.4762, 0.0046], ["Si", 0.4983, 0.2654, 0.9951], ["Ge", 0.7008, 0.0222, 0.9966], ["Si", 0.5293, 0.7324, 0.0022], ["Ge", 0.7373, 0.516, 0.0041], ["Ti", 0.5662, 0.1788, 0.908], ["Ti", 0.1405, 0.7281, 0.6203], ["O", 0.1438, 0.6812, 0.9761], ["O", 0.7622, 0.8091, 0.4953], ["O", 0.6222, 0.664, 0.7235], ["O", 0.3103, 0.966, 0.9616], ["Ti", 0.2569, 0.3057, 0.6051], ["Ti", 0.3631, 0.6116, 0.8201], ["O", 0.6945, 0.4864, 0.8259], ["Si", 0.0595, 0.5095, 0.7756], ["Ti", 0.1778, 0.6243, 0.9187], ["O", 0.0482, 0.1694, 0.7589], ["Ti", 0.903, 0.9099, 0.6176], ["Si", 0.003, 0.613, 0.5403], ["O", 0.1594, 0.6423, 0.4573], ["O", 0.5474, 0.883, 0.8809], ["O", 0.9257, 0.2868, 0.6873], ["O", 0.6838, 0.92, 0.721], ["O", 0.7144, 0.7304, 0.8017], ["Ti", 0.6467, 0.5835, 0.8703], ["O", 0.8953, 0.0931, 0.8186], ["O", 0.1181, 0.1239, 0.6752], ["Ti", 0.896, 0.7327, 0.8967], ["Ti", 0.5244, 0.0833, 0.5491], ["Ti", 0.0722, 0.9935, 0.7693], ["O", 0.5062, 0.0008, 0.4986], ["O", 0.3096, 0.7499, 0.7142], ["O", 0.3404, 0.4731, 0.6979], ["Ti", 0.3826, 0.436, 0.8993], ["O", 0.7966, 0.3303, 0.499], ["Ti", 0.6974, 0.7939, 0.684], ["Ti", 0.1791, 0.8347, 0.853], ["O", 0.9266, 0.572, 0.7843], ["O", 0.4933, 0.8412, 0.7732], ["O", 0.4667, 0.2456, 0.541], ["O", 0.4791, 0.9745, 0.5895], ["O", 0.2873, 0.7596, 0.8201], ["O", 0.2979, 0.2984, 0.8932], ["O", 0.7238, 0.6304, 0.6278], ["Ti", 0.2777, 0.1616, 0.8601], ["O", 0.0667, 0.8982, 0.8155], ["Ti", 0.2587, 0.9122, 0.7198], ["O", 0.4135, 0.4387, 0.8322], ["O", 0.9155, 0.5124, 0.6492], ["O", 0.2961, 0.7784, 0.6114], ["O", 0.6704, 0.1489, 0.5593], ["Ti", 0.7934, 0.0203, 0.8549], ["Si", 0.6212, 0.8337, 0.923], ["O", 0.5193, 0.7951, 0.67], ["O", 0.2782, 0.2849, 0.4895], ["O", 0.8754, 0.9196, 0.5605], ["O", 0.1277, 0.3693, 0.632], ["Si", 0.4475, 0.4098, 0.6693], ["O", 0.7055, 0.9262, 0.9494], ["O", 0.4353, 0.0875, 0.8981], ["O", 0.2951, 0.5104, 0.9478], ["Ti", 0.7567, 0.0271, 0.7552], ["O", 0.8327, 0.7194, 0.7112], ["O", 0.9531, 0.9528, 0.4829], ["O", 0.789, 0.4672, 0.9534], ["O", 0.9059, 0.0552, 0.6461], ["O", 0.6836, 0.9771, 0.8109], ["O", 0.6155, 0.6171, 0.4675], ["O", 0.0656, 0.7273, 0.8812], ["O", 0.3807, 0.3039, 0.6424], ["Ti", 0.7735, 0.6276, 0.7528], ["O", 0.7544, 0.8692, 0.637], ["O", 0.8579, 0.8766, 0.8731], ["O", 0.5579, 0.2748, 0.8607], ["O", 0.5149, 0.6715, 0.8404], ["Ti", 0.5937, 0.5685, 0.5964], ["O", 0.0914, 0.9054, 0.6191], ["O", 0.0826, 0.4731, 0.7243], ["O", 0.311, 0.9752, 0.6675], ["Si", 0.8666, 0.6166, 0.6182], ["O", 0.1024, 0.8923, 0.7204], ["O", 0.541, 0.5081, 0.9021], ["O", 0.1832, 0.5873, 0.7781], ["O", 0.2308, 0.1464, 0.5935], ["O", 0.1585, 0.6331, 0.6675], ["Ti", 0.6713, 0.3306, 0.737], ["O", 0.2549, 0.9827, 0.8702], ["Ti", 0.9975, 0.234, 0.8085], ["Ti", 0.921, 0.423, 0.9216], ["Ti", 0.0191, 0.4114, 0.6725], ["Si", 0.8901, 0.855, 0.5144], ["O", 0.5234, 0.7118, 0.581], ["Ti", 0.3673, 0.9207, 0.9113], ["Ti", 0.4518, 0.8249, 0.6151], ["O", 0.1291, 0.13, 0.9832], ["O", 0.6303, 0.4417, 0.5614], ["Ti", 0.4755, 0.7285, 0.7314], ["O", 0.845, 0.3161, 0.7906], ["O", 0.6024, 0.1401, 0.9759], ["O", 0.7521, 0.4733, 0.7346], ["O", 0.8838, 0.5769, 0.5679], ["O", 0.0187, 0.5124, 0.5023], ["O", 0.1153, 0.6306, 0.5731], ["O", 0.63, 0.632, 0.9911], ["Ti", 0.1902, 0.0346, 0.6345], ["O", 0.9752, 0.2987, 0.9563], ["O", 0.5636, 0.3553, 0.6932], ["Ti", 0.9627, 0.1287, 0.6936], ["O", 0.2798, 0.5609, 0.8731], ["O", 0.2399, 0.0074, 0.7659], ["O", 0.981, 0.7413, 0.5164], ["O", 0.3491, 0.8564, 0.4624], ["O", 0.7167, 0.1133, 0.893], ["O", 0.724, 0.1694, 0.732], ["Ti", 0.2419, 0.5883, 0.7183], ["Ti", 0.8533, 0.443, 0.8258], ["O", 0.2785, 0.7821, 0.9053], ["O", 0.3812, 0.3549, 0.0086], ["O", 0.4981, 0.3039, 0.9433], ["O", 0.4543, 0.4473, 0.4914], ["O", 0.4078, 0.6019, 0.7619], ["O", 0.3044, 0.4025, 0.5599], ["O", 0.4915, 0.5145, 0.6362], ["O", 0.1214, 0.1153, 0.4608], ["O", 0.0544, 0.4009, 0.8095], ["O", 0.9494, 0.7372, 0.6248], ["O", 0.7009, 0.7219, 0.9058], ["O", 0.0554, 0.5179, 0.9217], ["O", 0.5044, 0.7982, 0.9544], ["O", 0.1239, 0.1783, 0.8434], ["Si", 0.4759, 0.3102, 0.8195], ["O", 0.9116, 0.0065, 0.7359], ["Ti", 0.6601, 0.2959, 0.531], ["O", 0.6078, 0.2251, 0.4778], ["Ti", 0.5932, 0.8222, 0.8189], ["O", 0.8487, 0.5773, 0.8773], ["O", 0.9277, 0.7639, 0.9544], ["Si", 0.3769, 0.3474, 0.5193], ["O", 0.5573, 0.3185, 0.7771], ["O", 0.3706, 0.2081, 0.8151], ["O", 0.8975, 0.3427, 0.8715]]}, "structure_after_r2scan": {"lattice_angstrom": [[11.106, 0.0, 0.0], [0.0, 11.106, 0.0], [0.0, 0.0, 31.03]], "sites_fractional": [["Si", 0.0226, 0.0174, 0.4431], ["Ge", 0.2244, 0.2252, 0.4422], ["Si", 0.0539, 0.54, 0.4497], ["Ge", 0.2545, 0.7532, 0.4312], ["Si", 0.4594, 0.9489, 0.4485], ["Ge", 0.7502, 0.2617, 0.4469], ["Si", 0.5218, 0.5079, 0.451], ["Ge", 0.7182, 0.7246, 0.4468], ["Si", 0.1181, 0.3777, 0.4037], ["Ge", 0.3834, 0.116, 0.4056], ["Si", 0.1186, 0.8814, 0.3964], ["Ge", 0.3892, 0.6119, 0.4011], ["Si", 0.6263, 0.3821, 0.402], ["Ge", 0.8754, 0.1247, 0.4038], ["Si", 0.6089, 0.864, 0.4029], ["Ge", 0.8862, 0.6255, 0.4081], ["Si", 0.998, 0.2517, 0.3583], ["Ge", 0.2517, 0.005, 0.3561], ["Si", 0.9975, 0.7489, 0.3573], ["Ge", 0.2474, 0.4959, 0.3578], ["Si", 0.5038, 0.2489, 0.3597], ["Ge", 0.7419, 0.9965, 0.36], ["Si", 0.5005, 0.744, 0.3555], ["Ge", 0.7534, 0.5058, 0.3586], ["Si", 0.1223, 0.125, 0.3132], ["Ge", 0.3778, 0.375, 0.3132], ["Si", 0.1223, 0.625, 0.3132], ["Ge", 0.3778, 0.875, 0.3132], ["Si", 0.6223, 0.125, 0.3132], ["Ge", 0.8778, 0.375, 0.3132], ["Si", 0.6223, 0.625, 0.3132], ["Ge", 0.8778, 0.875, 0.3132], ["Si", 0.0027, 0.0, 0.2684], ["Ge", 0.2472, 0.25, 0.2684], ["Si", 0.0027, 0.5, 0.2684], ["Ge", 0.2472, 0.75, 0.2684], ["Si", 0.5027, 0.0, 0.2684], ["Ge", 0.7472, 0.25, 0.2684], ["Si", 0.5027, 0.5, 0.2684], ["Ge", 0.7472, 0.75, 0.2684], ["Si", 0.1223, 0.375, 0.2237], ["Ge", 0.3778, 0.125, 0.2237], ["Si", 0.1223, 0.875, 0.2237], ["Ge", 0.3778, 0.625, 0.2237], ["Si", 0.6223, 0.375, 0.2237], ["Ge", 0.8778, 0.125, 0.2237], ["Si", 0.6223, 0.875, 0.2237], ["Ge", 0.8778, 0.625, 0.2237], ["Si", 0.0027, 0.25, 0.179], ["Ge", 0.2472, 0.0, 0.179], ["Si", 0.0027, 0.75, 0.179], ["Ge", 0.2472, 0.5, 0.179], ["Si", 0.5027, 0.25, 0.179], ["Ge", 0.7472, 0.0, 0.179], ["Si", 0.5027, 0.75, 0.179], ["Ge", 0.7472, 0.5, 0.179], ["Si", 0.1223, 0.125, 0.1342], ["Ge", 0.3778, 0.375, 0.1342], ["Si", 0.1223, 0.625, 0.1342], ["Ge", 0.3778, 0.875, 0.1342], ["Si", 0.6223, 0.125, 0.1342], ["Ge", 0.8778, 0.375, 0.1342], ["Si", 0.6223, 0.625, 0.1342], ["Ge", 0.8778, 0.875, 0.1342], ["Si", 0.9936, 0.0034, 0.0897], ["Ge", 0.2466, 0.2518, 0.0902], ["Si", 0.9992, 0.5006, 0.0898], ["Ge", 0.2434, 0.7571, 0.0891], ["Si", 0.4997, 0.0001, 0.091], ["Ge", 0.7497, 0.248, 0.0878], ["Si", 0.5023, 0.507, 0.0887], ["Ge", 0.754, 0.7472, 0.0882], ["Si", 0.1155, 0.3757, 0.0459], ["Ge", 0.3825, 0.1284, 0.0462], ["Si", 0.1074, 0.8768, 0.0458], ["Ge", 0.38, 0.6429, 0.0438], ["Si", 0.6243, 0.3761, 0.0453], ["Ge", 0.8777, 0.1242, 0.0401], ["Si", 0.6205, 0.8768, 0.0483], ["Ge", 0.8893, 0.6239, 0.0407], ["Si", 0.022, 0.2366, 0.9992], ["Ge", 0.219, 0.0291, 0.0104], ["Si", 0.0336, 0.73, 0.9964], ["Ge", 0.2614, 0.4959, 0.0075], ["Si", 0.4728, 0.2849, 0.0054], ["Ge", 0.718, 0.0132, 0.0003], ["Si", 0.5321, 0.7388, 0.0011], ["Ge", 0.7343, 0.5133, 0.9996], ["Ti", 0.5741, 0.1567, 0.9217], ["Ti", 0.135, 0.7321, 0.6137], ["O", 0.1552, 0.6575, 0.981], ["O", 0.7571, 0.8093, 0.4939], ["O", 0.6069, 0.6519, 0.7161], ["O", 0.2823, 0.9485, 0.966], ["Ti", 0.2599, 0.2986, 0.6069], ["Ti", 0.4011, 0.5939, 0.8353], ["O", 0.696, 0.4659, 0.8427], ["Si", 0.0486, 0.5002, 0.768], ["Ti", 0.1935, 0.6089, 0.9205], ["O", 0.0287, 0.1504, 0.7592], ["Ti", 0.8927, 0.9016, 0.6152], ["Si", 0.9981, 0.6073, 0.5366], ["O", 0.1593, 0.6401, 0.4571], ["O", 0.6115, 0.8825, 0.877], ["O", 0.9122, 0.2761, 0.683], ["O", 0.6648, 0.9054, 0.7135], ["O", 0.7227, 0.7072, 0.7935], ["Ti", 0.6668, 0.5533, 0.8916], ["O", 0.8929, 0.096, 0.8294], ["O", 0.0982, 0.1104, 0.6782], ["Ti", 0.9144, 0.7275, 0.8972], ["Ti", 0.5349, 0.0759, 0.5428], ["Ti", 0.079, 0.9784, 0.767], ["O", 0.5233, 0.9948, 0.4921], ["O", 0.3223, 0.7309, 0.7198], ["O", 0.3462, 0.4845, 0.7014], ["Ti", 0.3919, 0.3974, 0.9057], ["O", 0.8153, 0.3202, 0.4969], ["Ti", 0.6744, 0.7805, 0.675], ["Ti", 0.1941, 0.816, 0.8531], ["O", 0.9141, 0.5562, 0.778], ["O", 0.5004, 0.8173, 0.7803], ["O", 0.4558, 0.2244, 0.5376], ["O", 0.4842, 0.9617, 0.5802], ["O", 0.3, 0.727, 0.8244], ["O", 0.2909, 0.2653, 0.8973], ["O", 0.7168, 0.6242, 0.6222], ["Ti", 0.2702, 0.1427, 0.8599], ["O", 0.0872, 0.8894, 0.8148], ["Ti", 0.2675, 0.8967, 0.7191], ["O", 0.4203, 0.4152, 0.8393], ["O", 0.908, 0.5055, 0.6453], ["O", 0.2875, 0.7829, 0.6038], ["O", 0.6784, 0.142, 0.5582], ["Ti", 0.7854, 0.0072, 0.8566], ["Si", 0.649, 0.8312, 0.9239], ["O", 0.5146, 0.7864, 0.654], ["O", 0.264, 0.2938, 0.4914], ["O", 0.8738, 0.9191, 0.558], ["O", 0.1226, 0.3622, 0.6281], ["Si", 0.4457, 0.3985, 0.6761], ["O", 0.7321, 0.9179, 0.953], ["O", 0.4614, 0.0457, 0.9131], ["O", 0.2934, 0.4891, 0.9509], ["Ti", 0.7491, 0.9995, 0.7491], ["O", 0.8183, 0.706, 0.7016], ["O", 0.9516, 0.9496, 0.4811], ["O", 0.7673, 0.4761, 0.943], ["O", 0.8891, 0.0395, 0.6491], ["O", 0.7002, 0.9577, 0.8053], ["O", 0.6191, 0.6077, 0.468], ["O", 0.082, 0.7145, 0.8806], ["O", 0.3666, 0.298, 0.6505], ["Ti", 0.766, 0.6159, 0.744], ["O", 0.7434, 0.8589, 0.6303], ["O", 0.8689, 0.8661, 0.8721], ["O", 0.5375, 0.2708, 0.8778], ["O", 0.5452, 0.663, 0.8531], ["Ti", 0.5868, 0.5471, 0.595], ["O", 0.0816, 0.9019, 0.6179], ["O", 0.0741, 0.4585, 0.7172], ["O", 0.3015, 0.969, 0.6678], ["Si", 0.86, 0.6093, 0.6137], ["O", 0.1118, 0.8705, 0.7207], ["O", 0.5318, 0.4981, 0.9134], ["O", 0.157, 0.5979, 0.7672], ["O", 0.226, 0.1406, 0.5972], ["O", 0.1532, 0.6422, 0.6628], ["Ti", 0.6731, 0.3078, 0.7432], ["O", 0.2667, 0.9676, 0.8735], ["Ti", 0.9899, 0.2255, 0.8089], ["Ti", 0.9248, 0.4243, 0.9187], ["Ti", 0.0067, 0.396, 0.6669], ["Si", 0.8866, 0.8527, 0.512], ["O", 0.5076, 0.6769, 0.5727], ["Ti", 0.3627, 0.9081, 0.9209], ["Ti", 0.4499, 0.8085, 0.6017], ["O", 0.1244, 0.1395, 0.9837], ["O", 0.6358, 0.4251, 0.5608], ["Ti", 0.4713, 0.6899, 0.7444], ["O", 0.8352, 0.311, 0.7912], ["O", 0.626, 0.1314, 0.9798], ["O", 0.7357, 0.4553, 0.7346], ["O", 0.8804, 0.5669, 0.5641], ["O", 0.0162, 0.5067, 0.4991], ["O", 0.1112, 0.6268, 0.569], ["O", 0.6262, 0.6321, 0.9912], ["Ti", 0.1776, 0.0298, 0.637], ["O", 0.9557, 0.3057, 0.96], ["O", 0.5439, 0.3326, 0.7062], ["Ti", 0.9401, 0.1177, 0.696], ["O", 0.2926, 0.5366, 0.8787], ["O", 0.2447, 0.0024, 0.7619], ["O", 0.974, 0.7366, 0.5139], ["O", 0.3502, 0.857, 0.4619], ["O", 0.7129, 0.1085, 0.8939], ["O", 0.743, 0.1538, 0.7292], ["Ti", 0.2229, 0.5877, 0.7115], ["Ti", 0.8508, 0.4407, 0.8254], ["O", 0.2885, 0.7614, 0.9088], ["O", 0.3677, 0.3774, 0.0196], ["O", 0.4767, 0.2874, 0.953], ["O", 0.4561, 0.4363, 0.491], ["O", 0.4381, 0.5676, 0.778], ["O", 0.3204, 0.3948, 0.5635], ["O", 0.5082, 0.4851, 0.6404], ["O", 0.1208, 0.1123, 0.4616], ["O", 0.054, 0.3914, 0.8018], ["O", 0.9416, 0.7311, 0.6199], ["O", 0.7238, 0.7084, 0.9141], ["O", 0.0596, 0.5101, 0.9235], ["O", 0.518, 0.807, 0.9515], ["O", 0.1252, 0.1677, 0.8385], ["Si", 0.4863, 0.2868, 0.8291], ["O", 0.9069, 0.9771, 0.7372], ["Ti", 0.6828, 0.2874, 0.5296], ["O", 0.6175, 0.2242, 0.4792], ["Ti", 0.6161, 0.7996, 0.8206], ["O", 0.8733, 0.5723, 0.8769], ["O", 0.9548, 0.7623, 0.9537], ["Si", 0.3766, 0.3387, 0.5195], ["O", 0.5837, 0.2837, 0.7912], ["O", 0.3847, 0.1826, 0.8207], ["O", 0.9178, 0.3411, 0.8688]]}, "definitions": "The barrier for holes is the channel's valence edge less the insulator's, and that for electrons is the insulator's conduction edge less the channel's. By our own rule, the glass's valence edge passes over one filled level for every 20 anions, which in oxides usually puts it 0.2 to 0.7 eV under the highest, and with nitrogen can put it further. Its conduction edge passes over up to as many empty levels that are spread over fewer than ten atoms.", "run_times": ["r²SCAN and HSE06 on the channel's crystal in our DFT code (8 atoms): 40 s on 16 vCPUs (AMD EPYC).", "melt, quench and vibrations of the glass with PET-MAD, 6 runs (105 atoms): 2,420 to 3,205 s each on 4 vCPUs (AMD EPYC).", "r²SCAN relaxation of the glass in our DFT code, 6 runs (105 atoms): 201 to 1,240 s each on 16 vCPUs (AMD EPYC, Intel Xeon).", "levels of the glass in our DFT code, once with HSE06 and twice with dielectric-dependent PBE0, 6 runs (105 atoms): 332 to 901 s each on 16 vCPUs (AMD EPYC, Intel Xeon).", "melt and quench of the insulator on the channel with PET-MAD, 10 runs (224 atoms): 943 to 1,345 s each on 16 vCPUs (AMD EPYC).", "r²SCAN relaxation of the stack in our DFT code, 10 runs (224 atoms): 167 to 336 s each on 16 vCPUs (AMD EPYC)."]}